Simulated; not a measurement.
{"title": "Diffusion of H through TiN, as an interstitial", "series": ["H in conducting nitrides, between the sites", "Light impurities in TiN, between the sites"], "method": "Plane-wave PAW DFT in VASP 6.6.1, in a neutral periodic cell of the ideal crystal, of fixed size, with no spin–orbit coupling. The supercells have no spin, though PBEsol tested the guest's main structures for a moment. The learned potentials PET-OMat-S 1.0 and PET-MAD-S 1.6 proposed structures and shaped the optimiser's steps, and give none of the values. r²SCAN relaxed them with quicker settings: a coarse 2×2×2 k-mesh, a smearing of 0.2 eV, a cutoff of 400 eV, and softer PAW datasets, some with fewer semicore shells. Those also gave the guest's force constants, by central differences with the host held still. Its final energies are single points at 500 eV, with the recommended or harder datasets, on a 5×5×5 mesh in the coarse mesh's density (Harris's energy), extrapolated from a smearing of 0.1 eV to none. For those each structure was given any symmetry that it had within 0.1 Å, and stretched to those datasets' lattice, which was relaxed at 800 eV. r²SCAN+rVV10, PBEsol and RPBE gave single points at those structures on the coarse mesh, stretched to each one's own lattice (for r²SCAN+rVV10 only to first order, by the pressure), and take r²SCAN's correction for the mesh and its force constants. Each relaxed its own gases and elements.", "search": "Between them the potentials found 14 forms and tried 86 paths. r²SCAN's runs on those that could matter numbered 15 for single points, 2 for relaxations and 3 for searches for saddles. Each new saddle that converged was followed down to its ends. Twenty random cases were searched again, harder and from another seed but with the same potentials. They gave no path that was over 0.02 eV (1%) lower. The guest may push out a host atom that stays near, but the crystal has no other defect. In a real film, grain boundaries are often much faster than the lattice.", "definitions": "A migration barrier is the highest saddle of the lowest path found on which the guest can travel without end in those directions, over its lowest form. Directions are on the conventional cell's three axes. The diffusivity is a lone interstitial's, from harmonic transition-state theory for each hop found, summed over the crystal's network of them. It counts only the guest's own vibrations, and leaves out the host's, tunnelling, recrossing, expansion, melting and changes of phase. The theory fails where a barrier is under a few kT, and an error of 0.1 eV is 0.75 decades at 400 °C. The activation energy and D₀ are those of the tangent to ln D against 1/kT. The permeability is the interstitials' steady flux times a film's thickness, with 1 bar of each named gas on one side and no guest on the other. It assumes a dilute solution, surfaces in equilibrium with the gases, and that no compound of the guest forms, so under a reactive gas it's only a coefficient, to be scaled down to the guest's real activity. A relaxation volume is the defect's swelling of the crystal at a fixed shape: the rise in the cell's pressure times its volume, over the bulk modulus for an even scaling of the perfect crystal. A free crystal's can differ much where the crystal is anisotropic or its atoms shift under pressure, and a small one even in sign. The strain energy is roughly what the even swelling would release, and hasn't been taken off.", "known_errors": "The main method was set against measurements of hydrogen in compounds: 1 of its activation energies was off by 22% (0.10 eV too high). That had too few cases for a verdict. Any other quantity here is unchecked. In tests, a still finer mesh moved barriers by up to 0.04 eV (3%) in eight cases, harder datasets at 600 eV by up to 0.01 eV (1%) in six, and a self-consistent density by as much in five. The fine mesh's own correction can be 0.2 eV (about 10%), so the path that the coarse one chose may not be quite the lowest. The cell's size wasn't tested. Relaxation volumes come from the coarse mesh, and were up to 12% off for five interstitials, and probably about 20% for copper's vacancy, though one doubtful test gave 50%. A hop that seemed to lie well under the highest had only one single point, which can miss its top.", "host": {"name": "TiN", "structure": "rock salt", "space_group": "Fm-3m (225)", "r²SCAN lattice constants, Å": [4.239, 4.239, 4.239], "r²SCAN bulk modulus, under a uniform stretch with no relaxation, GPa": 293, "supercell": "128 sites, about 12 Å or more from their images", "formation energy, eV per atom": {"r²SCAN": -1.93, "r²SCAN+rVV10": -2.02, "PBEsol": -1.93, "RPBE": -1.51}, "r²SCAN mean Bader charges, e": {"Ti": 1.81, "N": -1.81}}, "traps": "In r²SCAN, the N vacancy binds this guest by 2.83 eV. In r²SCAN, the Ti vacancy binds this guest by 1.84 eV. Such traps lower the effective diffusivity, but not the steady permeation by interstitials.", "values": {"migration barrier in all three dimensions, eV": {"static": {"r²SCAN": 0.43, "r²SCAN+rVV10": 0.44, "PBEsol": 0.31, "RPBE": 0.36}, "with zero-point energies": {"r²SCAN": 0.37, "r²SCAN+rVV10": 0.4, "PBEsol": 0.33, "RPBE": 0.29}}, "agreement": "r²SCAN, r²SCAN+rVV10, PBEsol and RPBE put the lowest static barrier from 0.31 to 0.44 eV, a spread of 30% of r²SCAN's value.", "diffusivity": {"log₁₀ D, with D in m²/s": {"100 °C": {"r²SCAN": -11.6, "r²SCAN+rVV10": -11.8, "PBEsol": -10.7, "RPBE": -10.5}, "400 °C": {"r²SCAN": -9.2, "r²SCAN+rVV10": -9.3, "PBEsol": -8.7, "RPBE": -8.7}, "800 °C": {"r²SCAN": -8.2, "r²SCAN+rVV10": -8.2, "PBEsol": -7.9, "RPBE": -8.0}}, "activation energy at 400 °C, eV": {"r²SCAN": 0.39, "r²SCAN+rVV10": 0.41, "PBEsol": 0.31, "RPBE": 0.28}, "log₁₀ D₀ at 400 °C, with D₀ in m²/s": {"r²SCAN": -6.3, "r²SCAN+rVV10": -6.3, "PBEsol": -6.4, "RPBE": -6.6}}, "r²SCAN's diffusivity of deuterium over that of H": {"100 °C": 0.65, "400 °C": 0.71, "800 °C": 0.7}, "log₁₀ of the permeability, in atoms m⁻¹ s⁻¹": {"under H₂": {"100 °C": {"r²SCAN": -19.7, "r²SCAN+rVV10": -19.6, "PBEsol": -16.2, "RPBE": -18.8}, "400 °C": {"r²SCAN": -2.4, "r²SCAN+rVV10": -2.3, "PBEsol": -0.4, "RPBE": -1.8}, "800 °C": {"r²SCAN": 5.7, "r²SCAN+rVV10": 5.7, "PBEsol": 6.9, "RPBE": 6.0}}}}, "the lowest form, in r²SCAN": {"form": "The guest lies 1.84 Å from the nearest site, which is one of N.", "guest's nearest atoms' distances, Å": {"Ti": [1.8, 1.8, 1.8, 1.8], "N": [1.96, 1.96, 1.96, 1.96]}, "guest's Bader charge, e": -0.36, "guest's Bader volume, Å³": 2.9, "quanta of the guest's vibrations, meV": [164, 164, 164], "relaxation volume, Å³": 3.4, "strain energy of the fixed cell, eV": 0.01, "atoms around the guest (x y z from it, Å)": "Ti -1.04 -1.04 1.04; Ti -1.04 1.04 -1.04; Ti 1.04 -1.04 -1.04; Ti 1.04 1.04 1.04; N -1.13 -1.13 -1.13; N -1.13 1.13 1.13; N 1.13 -1.13 1.13; N 1.13 1.13 -1.13"}, "the highest saddle for travel in all three dimensions, in r²SCAN": {"on a hop in which": "the guest moves 0.84 Å", "form": "The guest lies 1.24 Å from the nearest site, which is one of N.", "guest's nearest atoms' distances, Å": {"N": [1.36]}, "guest's Bader charge, e": -0.14, "guest's Bader volume, Å³": 2.6, "quanta of the guest's vibrations across the path, meV": [177, 177], "relaxation volume, Å³": 3.5, "strain energy of the fixed cell, eV": 0.01, "atoms around the guest (x y z from it, Å)": "N -0.79 0.79 -0.79; Ti -0.72 -1.47 -0.72; Ti -0.72 0.72 1.47; Ti 1.47 0.72 -0.72; N 1.44 0.74 1.44; N 1.44 -1.44 -0.74; N -0.74 -1.44 1.44; Ti 1.40 -1.40 1.40; Ti -2.85 0.71 -0.71; Ti -0.71 0.71 -2.85; Ti -0.71 2.85 -0.71; N -0.72 2.84 1.41; N -0.72 -1.41 -2.84; N 1.41 2.84 -0.72; N 1.41 0.72 -2.84; N -2.84 -1.41 -0.72; N -2.84 0.72 1.41; Ti 1.41 2.83 1.41; Ti 1.41 -1.41 -2.83; Ti -2.83 -1.41 1.41"}, "path": {"about": "These hops can be repeated without end, with any steps between forms that differ by under 0.35 Å, which are taken to have no barrier and aren't listed. Energies here are r²SCAN's with the quicker settings, which can be 0.1 eV or more off, over form A, which is the lowest. A form with no energy wasn't fully relaxed in DFT, and its shape may be a learned potential's.", "forms": {"A": {"energy, eV": 0.0, "form": "The guest lies 1.84 Å from the nearest site, which is one of N.", "guest's nearest atoms' distances, Å": {"Ti": [1.8, 1.8, 1.8, 1.8], "N": [1.96, 1.96, 1.96, 1.96]}}, "B": {"energy, eV": 0.08, "form": "The guest lies 1.0 Å from the nearest site, which is one of N.", "guest's nearest atoms' distances, Å": {"N": [1.05]}}}, "hops": [{"from": "A", "to": "B", "in which": "the guest moves 0.84 Å", "top, eV": 0.4}, {"from": "B", "to": "B", "in which": "the guest moves 1.15 Å", "top, eV": 0.26}, {"from": "B", "to": "A", "in which": "the guest moves 0.84 Å", "top, eV": 0.4}]}, "run_times": ["a perfect crystal, relaxed in r²SCAN in VASP, 3 runs (2 atoms): 111 to 251 s each on 32 vCPUs (AMD EPYC).", "a perfect crystal, relaxed in PBEsol in VASP, 2 runs (2 atoms): 52 to 151 s each on 32 vCPUs (AMD EPYC).", "a perfect crystal, relaxed in RPBE in VASP, 2 runs (2 atoms): 71 to 138 s each on 32 vCPUs (AMD EPYC).", "a perfect crystal, relaxed in r²SCAN+rVV10 in VASP, 2 runs (2 atoms): 106 to 262 s each on 32 vCPUs (AMD EPYC).", "a reference gas, relaxed in r²SCAN in VASP, with its vibrations, 2 runs (2 atoms): 197 to 351 s each on 16 vCPUs (AMD EPYC).", "a reference gas, relaxed in PBEsol in VASP, with its vibrations, 2 runs (2 atoms): 131 to 195 s each on 16 vCPUs (AMD EPYC).", "a reference gas, relaxed in RPBE in VASP, with its vibrations, 2 runs (2 atoms): 90 to 185 s each on 16 vCPUs (AMD EPYC).", "a reference gas, relaxed in r²SCAN+rVV10 in VASP, with its vibrations, 2 runs (2 atoms): 550 to 1,448 s each on 16 vCPUs (AMD EPYC).", "single points in r²SCAN and r²SCAN+rVV10 in VASP, with Bader charges by critic2, and r²SCAN's levels on the fine mesh, 5 runs (128 to 129 atoms): 3,731 to 4,684 s each on 32 vCPUs (AMD EPYC, Intel Xeon).", "a PBEsol single point in VASP, on the coarse mesh, 5 runs (128 to 129 atoms): 769 to 1,249 s each on 16 vCPUs (AMD EPYC, Intel Xeon).", "a RPBE single point in VASP, on the coarse mesh, 5 runs (128 to 129 atoms): 1,237 to 3,104 s each on 16 vCPUs (AMD EPYC).", "a search for forms and paths with the learned potential PET-OMat-S 1.0, which only proposes structures (129 atoms): 922 s on 8 vCPUs (AMD EPYC).", "a search for forms and paths with the learned potential PET-MAD-S 1.6, which only proposes structures (129 atoms): 2,458 s on 8 vCPUs (AMD EPYC).", "the choice of the next runs, with any further paths from the learned potential PET-OMat-S 1.0, 9 runs: 1 to 135 s each on 4 vCPUs (AMD EPYC, Intel Xeon).", "a r²SCAN single point in VASP, to screen a proposed structure, 15 runs (129 atoms): 821 to 1,209 s each on 16 vCPUs (AMD EPYC, Intel Xeon).", "a r²SCAN relaxation in VASP, with the guest's force constants, 2 runs (129 atoms): 2,430 to 2,433 s each on 32 vCPUs (AMD EPYC).", "a r²SCAN search for a saddle in VASP, with the guest's force constants and a descent to its ends, 3 runs (129 atoms): 3,570 to 4,542 s each on 32 vCPUs (AMD EPYC).", "PBEsol single points in VASP, with and without spin, 2 runs (129 atoms): 2,481 to 2,892 s each on 16 vCPUs (AMD EPYC)."]}